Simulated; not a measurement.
{"formula": "YAl2", "space_group": "Fd-3m", "property": "relaxed structure and ground state", "method": {"name": "vdW-DF3-opt2", "program": "VASP 6.6.1", "in_general": "The crystal is relaxed with density functional theory in VASP, a plane-wave PAW code, using vdW-DF3-opt2, a nonlocal van der Waals functional, with spin. DFT starts from a learned potential's guess (PET-MAD or PET-OMat) where that lies near the starting structure, and from the starting structure too where the guess goes far. A few collinear magnetic orders are tried wherever a moment survives, and the relaxation keeps the starting symmetry unless such an order lowers it. All this is at 0 K, for perfectly ordered crystals, without zero-point energy, spin–orbit coupling or a Hubbard U. VASP gives the energies, forces and stresses, and our own optimiser moves the atoms and the cell, with the stress corrected for the finite cutoff."}, "values": {"volume_Å3_per_atom": 20.03, "density_g_per_cm3": 3.95, "formation_energy_eV_per_atom": -0.56, "band_gap_eV": 0.0, "magnetic_order": "none"}, "structure": {"origin_choice": 2, "cell": {"a": 7.833}, "sites": [["Y", "8a", 0.125, 0.125, 0.125], ["Al", "16d", 0.5, 0.5, 0.5]], "relaxed_in": "vdW-DF3-opt2", "starting_structure": "a calculated one from the Materials Project", "before_relaxation": {"space_group": "Fd-3m", "origin_choice": 2, "cell": {"a": 7.849}, "sites": [["Y", "8a", 0.125, 0.125, 0.125], ["Al", "16d", 0.5, 0.5, 0.5]]}}, "notes_on_the_results": {"notes": ["Relaxed YAl₂: space group Fd-3m, 6 atoms in the primitive cell, 20.03 Å³ per atom, 3.95 g/cm³", "Neighbours: Y has 12 Al at 3.25 Å and 4 Y at 3.39 Å. Al has 6 Al at 2.77 Å and 6 Y at 3.25 Å [icosahedron].", "Formation energy: −0.560 eV per atom, from hcp Y (space group P6_3/mmc) and fcc Al (space group Fm-3m).", "Magnetism: no moments. No lower state came from starting with parallel spins.", "Band gap (vdW-DF3-opt2): none, so it is a metal. The density of states at the Fermi level, averaged over about 0.1 eV, is 0.67 per eV per atom."]}, "run_times": {"this_calculation": ["VASP, vdW-DF3-opt2 single point, 4 runs (6 atoms): from 23 s (6×6×6 k-mesh, light settings) to 26 s (6×6×6 k-mesh, spin-polarised, light settings) on 16 vCPUs, summing to 1.7 min.", "The learned potential PET-OMat, finite-difference Hessian to precondition DFT's relaxation (6 atoms): 13 s on 4 vCPUs (AMD EPYC).", "VASP, vdW-DF3-opt2 relaxation (6 atoms, 6×6×6 k-mesh, 3 steps): 80 s on 16 vCPUs (AMD EPYC).", "VASP, vdW-DF3-opt2 single point with band energies (6 atoms, 7×7×7 k-mesh, bands at 45 k-points): 28 s on 16 vCPUs (AMD EPYC).", "Together these used 56 vCPU-minutes."]}}